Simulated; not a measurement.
{"formula": "BaSrNF", "space_group": "R3m", "property": "Raman spectrum", "method": {"name": "harmonic modes at Γ, from force constants, Born charges and Raman tensors by perturbation theory in r²SCAN, with Placzek's formula for a powder's areas at 532 nm and 300 K, off resonance", "program": "The DFT code, with our own scripts for the modes, their symmetries and their areas", "known_error": "In our tests on 40 insulators, half of 110 measured Raman lines were met within 1.4%, and nine in ten within 7%; the line of largest area was the one that is measured strongest in 8 of 10 crystals (whose spectra we took from memory), and no efficiency was set against a measured one."}, "notes": ["Strongest means of largest area. Widths aren't calculated, and a narrow line may stand taller.", "Only a few kinds of bond are examined in naming a mode's motion, so it may also stretch others.", "The remaining notes are on the crystal's structure and ground state.", "The gap in r²SCAN is typically 20 to 30% too narrow, by our tests."], "caution": "Some of these results are doubtful; see the notes after them.", "values": {"lines_allowed_by_symmetry": 6, "strongest_line_cm-1": 198, "strongest_line_percent_of_area": 43, "strongest_line_efficiency_1e-9_per_cm_per_sr": 1200, "total_efficiency_1e-9_per_cm_per_sr": 2900, "lines": [{"frequency_cm-1": 84, "symmetry": "E", "area_percent_of_strongest": 82, "kinetic_energy_and_motion": "Sr 54%, Ba 43%"}, {"frequency_cm-1": 135, "symmetry": "E", "area_percent_of_strongest": 6, "kinetic_energy_and_motion": "F 88%"}, {"frequency_cm-1": 147, "symmetry": "A1", "area_percent_of_strongest": 8, "kinetic_energy_and_motion": "F 79%, Ba 18%"}, {"frequency_cm-1": 198, "symmetry": "A1", "area_percent_of_strongest": 100, "kinetic_energy_and_motion": "Sr 65%, Ba 27%"}, {"frequency_cm-1": 236, "symmetry": "E", "area_percent_of_strongest": 32, "kinetic_energy_and_motion": "N 94%; stretches Ba–N and Sr–N"}, {"frequency_cm-1": 439, "symmetry": "A1", "area_percent_of_strongest": 4, "kinetic_energy_and_motion": "N 91%; stretches Ba–N and Sr–N"}], "optical_modes_by_where_symmetry_allows_them": {"Raman and infrared": "3A1 + 3E"}, "mean_electronic_permittivity": 4.83}, "structure": {"cell": {"a": 3.795, "c": 19.904}, "sites": [["Ba", "3a", 0, 0, 0], ["Sr", "3a", 0, 0, 0.1864], ["N", "3a", 0, 0, 0.5921], ["F", "3a", 0, 0, 0.776]], "relaxed_in": "r²SCAN", "starting_structure": "a calculated one from the Alexandria database"}, "ground_state": {"method": "r²SCAN", "program": "dft", "energy_above_hull_meV_per_atom": 16, "magnetic_order": "none"}, "notes_on_the_results": {"notes": ["The line at 84 cm⁻¹ is 82% as strong as the strongest, so a small error could make them change places.", "In the vibration at 198 cm⁻¹, with the largest move of an atom taken as 0.1 Å, the first-order changes of length include +0.06 Å for Sr–N (2.62 Å long), +0.02 Å for Ba–N (2.65 Å long) and −0.10 Å for Sr–F (2.68 Å long).", "With a least direct gap of only 2.30 eV in r²SCAN, the Raman strengths are rough, and in our test a gap of 1.2 eV gave ZnO the wrong strongest line. They grow fast as a gap narrows, so any error in the gap shows in them, and a laser of 2.33 eV that is near the real gap, or above it, gives other strengths, by resonance.", "Polar modes are given at their transverse frequencies, with only the Raman area that is scattered within about 15 cm⁻¹ of those. Their longitudinal and oblique waves scatter at other frequencies, up to 481 cm⁻¹, and are left out of the lines, the total and the shares.", "A separate calculation of its harmonic spectrum, by frozen waves, found no imaginary mode at its own wavevectors."]}, "run_times": {"this_property": ["r²SCAN DFPT Γ-point phonons, permittivity and Born charges with their ground state (4 atoms, 196 k-points, further k-points of its own for the field's response): 35 s on 4 vCPUs (AMD EPYC).", "r²SCAN DFPT Raman tensors and χ⁽²⁾ with their ground state (4 atoms, 6×6×6 k-mesh, further k-points of its own for the field's response): 27 s on 16 vCPUs (AMD EPYC).", "Together these used 9.5 vCPU-minutes."]}}